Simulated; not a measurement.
{"formula": "Ca2La4Sb3N2", "space_group": "I4/mmm", "property": "electric field gradients and quadrupole couplings", "method": {"name": "r²SCAN+rVV10", "program": "dft", "known_error": "In our tests on 74 crystals, 83 quadrupole couplings of various elements lay typically 10% from the measured ones, and within 25% four times in five, though small ones can be far off."}, "notes": ["The gradients are for atoms at rest. Vzz is the tensor's principal value of largest size. A coupling is the size of eQVzz/h, for the isotope's tabulated quadrupole moment Q (Stone, IAEA, INDC(NDS)-0833, 2021). A site's number counts its element's sites in the structure's order.", "Spin–orbit coupling is left out, which can move the gradients at and beside Sb. In our tests it moved some heavy elements' by next to nothing, and Bi's in Bi₂Se₃ by over half."], "caution": "Some of these results are doubtful; see the notes after them.", "structure": {"cell": {"a": 4.928, "c": 25.684}, "sites": [["Ca", "4e", 0, 0, 0.3031], ["La", "8g", 0, 0.5, 0.0882], ["Sb", "2a", 0, 0, 0], ["Sb", "4e", 0, 0, 0.1793], ["N", "4e", 0, 0, 0.3956]], "relaxed_in": "r²SCAN+rVV10", "starting_structure": "a calculated one from the Alexandria database"}, "values": {"sites": {"Ca": {"Vzz_1e21_V_per_m2": -5.34, "asymmetry": 0.0, "isotope": "43Ca", "quadrupole_coupling_size_MHz": 5.26, "highest_NQR_line_MHz": 1.13}, "La": {"Vzz_1e21_V_per_m2": -24.8, "asymmetry": 0.41, "isotope": "139La", "quadrupole_coupling_size_MHz": 124, "highest_NQR_line_MHz": 26.0}, "Sb1": {"Vzz_1e21_V_per_m2": 4.31, "asymmetry": 0.0, "Vzz_axis": "along c", "isotope": "121Sb", "quadrupole_coupling_size_MHz": 56.6, "highest_NQR_line_MHz": 17.0}, "Sb2": {"Vzz_1e21_V_per_m2": -2.26, "asymmetry": 0.0, "Vzz_axis": "along c (towards a neighbouring Ca)", "isotope": "121Sb", "quadrupole_coupling_size_MHz": 29.6, "highest_NQR_line_MHz": 8.88}, "N": {"Vzz_1e21_V_per_m2": 1.77, "asymmetry": 0.0, "isotope": "14N", "quadrupole_coupling_size_MHz": 0.872, "highest_NQR_line_MHz": 0.654}}}, "ground_state": {"method": "r²SCAN+rVV10", "program": "dft", "energy_above_hull_meV_per_atom": 93, "magnetic_order": "none"}, "notes_on_the_results": {"notes": ["By Löwdin's projections, Sb1's p orbital along the axis of Vzz holds 1.24 electrons, and the two across it 1.36 each on average; Sb2's p orbital along the axis of Vzz holds 1.35 electrons, and the two across it 1.37 each on average. These counts move charge from anions to cations, so they compare only between sites with like neighbours, and to about 0.03 electron. In our tests an imbalance of under 0.2 electron followed the gradient poorly.", "At Ca, La and N, a coarser mesh of k-points may change the gradient by up to a quarter, or by 0.04 × 10²¹ V/m² where it is small."]}, "run_times": {"this_property": ["r²SCAN+rVV10 single point with electric field gradients (11 atoms, 675 k-points): 15 s on 16 vCPUs (AMD EPYC).", "r²SCAN+rVV10 single point with electric field gradients (11 atoms, 288 k-points): 27 s on 4 vCPUs (AMD EPYC).", "r²SCAN+rVV10 single point (11 atoms, 288 k-points): 49 s on 4 vCPUs (AMD EPYC).", "Together these used 9.1 vCPU-minutes."]}}